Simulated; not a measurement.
{"formula": "La4YIn", "space_group": "P2_1/m", "property": "relaxed structure and formation energy", "method": {"name": "r²SCAN", "program": "dft", "known_error": "On alloys and other crystals with few anions or none in our tests, it missed measured formation enthalpies by 0.05 eV per atom and volumes by 1.5% on average. Its competing phases and elements may have used any of our builds. Put on one zero, their energies agreed within 0.13 meV per atom in nine of ten, but about one magnetic run in fifty ended in another state."}, "notes": ["In our tests the cohesive energies of 22 transition metals missed by 0.4 eV per atom on average, and a compound carries its elements' errors in proportion.", "The states at the Fermi level are averaged over about 0.1 eV.", "A label such as La1 counts that element's sites, in the structure's order.", "Our list of phases has no other structure of this formula, so none was compared."], "structure": {"cell": {"a": 6.36, "b": 7.134, "c": 9.18, "beta": 105.53}, "sites": [["La", "2a", 0, 0, 0], ["La", "2e", 0.4647, 0.25, 0.0073], ["La", "4f", 0.2129, 0.5018, 0.6503], ["Y", "2e", 0.6933, 0.25, 0.6664], ["In", "2e", 0.2854, 0.25, 0.3434]], "relaxed_in": "r²SCAN", "before_relaxation": {"source": "a calculated one from the Alexandria database", "space_group": "P2_1/m", "cell": {"a": 6.329, "b": 7.139, "c": 9.085, "beta": 104.61}, "sites": [["La", "2a", 0, 0, 0], ["La", "2e", 0.4875, 0.25, 0.0072], ["La", "4f", 0.2192, 0.5007, 0.6552], ["Y", "2e", 0.6976, 0.25, 0.6675], ["In", "2e", 0.2841, 0.25, 0.3418]]}}, "values": {"formation_energy_eV_per_atom": null, "energy_above_hull_meV_per_atom": null, "cohesive_energy_eV_per_atom": 3.92, "band_gap_eV": 0.0, "states_at_fermi_level_per_eV_per_atom": 1.1, "unenhanced_sommerfeld_coefficient_mJ_per_K2_per_mol_of_atoms": 2.59, "density_g_per_cm3": 6.28, "volume_Å3_per_atom": 33.44, "magnetic_order": "antiferromagnetic", "kind_of_order_is_decided_in_this_method": true, "net_moment_μB_per_formula_unit": 0.0, "dimensions_of_bonding": 3, "is_polar": false, "nearest_neighbours_Å": {"La–La": 3.31, "Y–In": 3.38}, "neighbours": {"La1": "8 La at 3.44 to 3.86 Å, 2 Y at 3.63 Å and 2 In at 3.65 Å [cuboctahedron]", "La2": "10 La at 3.44 to 3.86 Å, 1 In at 3.56 Å and 1 Y at 3.79 Å [cuboctahedron]", "La3": "6 La at 3.31 to 3.80 Å, 3 In (1 at 3.47 and 2 at 3.64 Å) and 3 Y (1 at 3.51, 1 at 3.59 and 1 at 3.80 Å) [anticuboctahedron]", "Y": "3 In (1 at 3.38 and 2 at 3.57 Å) and 9 La at 3.51 to 3.80 Å [anticuboctahedron]", "In": "3 Y (1 at 3.38 and 2 at 3.57 Å) and 9 La at 3.47 to 3.65 Å [anticuboctahedron]"}, "lowest_mixture_of_other_formulas": [{"formula": "La3In", "space_group": "P6_3/mmc", "share_of_atoms": 0.667, "formation_energy_eV_per_atom": -0.392, "structure_is_by_analogy": true}, {"formula": "La", "share_of_atoms": 0.167}, {"formula": "Y", "share_of_atoms": 0.167}], "energy_above_that_mixture_meV_per_atom": null}, "notes_on_the_results": {"notes": ["DFT reaches this structure both by itself and after a learned potential has taken the relaxation's first steps. No distortion of lower symmetry was looked for, except any that an order of spins or orbitals brings, so the crystal may be unstable against one.", "The hull is built from a list of measured and predicted phases of these elements, in the same method. Most of those were relaxed by a learned potential and then loosely by DFT, which in a few left the potential's cell as it was. Unlike the crystal, the competing phases and elements weren't searched for opposed orders of spins that no one atom holds, which could lower some of them.", "The formation energy is relative to double hcp La, hcp Y (ferromagnetic in r²SCAN, unlike the real metal; the moments lower that metal by about 40 meV per Y atom) and tetragonal In. The magnetic state that is counted for La may not be the lowest in this method, and a lower one would raise the formation energy.", "The La₃In in the mixture lies 6 meV per atom below a measured form, which is in space group Pm-3m (COD 1538828).", "Each spin is spread over several atoms or lies between them. The spin density's absolute value adds up to 1.27 μB per formula unit, and the moments within atomic spheres, without their signs, to 0.37. The state that counts as parallel spins has a net moment of 0.81 μB per formula unit. DFT often gives a metal weak moments that the real one lacks, so this one's may not be real."]}, "run_times": {"relaxation_and_ground_state": ["The learned potential PET-MAD, first guess at the structure, which DFT may not use (12 atoms): 11 s on 4 vCPUs (Intel Xeon).", "r²SCAN single point, 3 runs (12 atoms): from 28 s (90 k-points, light settings) to 72 s (24 k-points, spin-polarised) on 4 vCPUs (AMD EPYC), summing to 2.5 min.", "r²SCAN single point, 12 runs (12 atoms): from 18 s (224 k-points) to 98 s (90 k-points, spin-polarised, light settings) on 16 vCPUs (AMD EPYC), summing to 8.7 min.", "r²SCAN relaxation, 3 runs (12 atoms): from 26 s (90 k-points, 7 steps) to 93 s (90 k-points, spin-polarised, 7 steps) on 16 vCPUs (AMD EPYC), summing to 2.8 min.", "r²SCAN single point, 17 runs (spin-polarised): from 50 s (12 atoms, 40 k-points, light settings) to 11 min (12 atoms, 224 k-points) on 4 vCPUs (Intel Xeon), summing to 47 min.", "r²SCAN single point, 4 runs (spin-polarised): from 3.2 min to 8.6 min (both of those: 24 atoms, 120 k-points) on 16 vCPUs (Intel Xeon), summing to 23 min.", "r²SCAN single point (12 atoms, 224 k-points, spin-polarised): 35 min on 4 vCPUs (Intel Xeon).", "r²SCAN single point with band energies (24 atoms, 120 k-points, bands at 120 k-points, spin-polarised): 4.0 min on 16 vCPUs (Intel Xeon).", "Together these used 16 vCPU-hours."]}}